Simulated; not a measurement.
{"formula": "Mg4Ir2GeSi", "space_group": "P-6m2", "property": "Bader charges", "method": {"name": "r²SCAN, with Bader's analysis of the density", "program": "our DFT code", "known_error": "In our tests on over 100 crystals, our DFT code's and VASP's mean charges of an element differed by 0.01 e in the median, and by about 0.3 e at most, in perchlorates, where our DFT code's match a calculation with all the electrons."}, "notes": ["Sites are numbered by element in the order of the structure's list, and are given only where an element's atoms differ by 0.05 e or more.", "A Bader charge is not an oxidation state: in a salt it's usually smaller, and in an alloy it also counts how the atoms share the space.", "Our own script averages the atoms' charges, and gives any maximum of the density on a bond between two like atoms of a non-metal or metalloid to those atoms.", "Electrons between the atoms, as in an electride, count as an atom's unless the density has a maximum there.", "The values leave out spin–orbit coupling."], "structure": {"cell": {"a": 4.219, "c": 8.79}, "sites": [["Mg", "2g", 0, 0, 0.3346], ["Mg", "2h", "1/3", "2/3", 0.1685], ["Ir", "1a", 0, 0, 0], ["Ir", "1d", "1/3", "2/3", 0.5], ["Ge", "1e", "2/3", "1/3", 0], ["Si", "1f", "2/3", "1/3", 0.5]], "relaxed_in": "r²SCAN", "starting_structure": "a calculated one from the Open Quantum Materials Database"}, "values": {"mean_charges_e": {"Mg": 1.56, "Ir": -3.1, "Ge": -0.21, "Si": 0.17}, "charges_of_unlike_sites_e": {"Ir1": -2.88, "Ir2": -3.32}, "mean_basin_volumes_Å3": {"Mg": 6.2, "Ir": 36.2, "Ge": 20.1, "Si": 18.2}}, "ground_state": {"method": "r²SCAN", "program": "our DFT code", "energy_above_hull_meV_per_atom": 5, "magnetic_order": "none"}, "run_times": {"this_property": ["Our DFT code, r²SCAN single point with Bader charges (8 atoms, 864 k-points): 27 s on 4 vCPUs (AMD EPYC)."]}}